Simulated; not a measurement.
{"subject": "Diffusion of Sc along the Σ5 (210)[001] symmetric tilt boundary of Mo (bcc)", "series": ["Solutes and the host's own atoms diffusing along the Σ5 (210)[001] symmetric tilt boundary of Mo (bcc), in which the moving element changes", "Diffusion of Sc along grain boundaries of Mo (bcc), in which the boundary changes", "Diffusion of Sc along the Σ5 (210)[001] symmetric tilt boundary of metals, in which the host changes"], "method": "Plane-wave PAW r²SCAN, at a cutoff of 450 eV, with no spin–orbit coupling, zero-point energy, tunnelling or entropy. The periodic cell has 146 sites and one defect, 7.0 Å from its images. Its size is fixed, as are the atoms at its second boundary, 13.1 Å away. The perfect crystal's cell has 128 sites, and meshes that are about as dense. A learned potential proposed the defect's forms and the hops between them, some of several atoms at once, within about 4.5 Å of the boundary. An optimiser of ours then relaxed on r²SCAN's forces the forms that might be lowest, and the forms and saddles of the lowest routes, aiming at 0.03 eV/Å, on 4 k-points and with a Gaussian smearing of 0.25 eV. Those runs had no spin. It passed by those of the host's hops that the potential, corrected by the case's DFT results, put about 0.3 eV or more under their route's top. For some lesser hop it found only a path that stays under the route's top, and no saddle. Hops in which atoms pass from site to site in a ring round the cell were left out. Each relaxed hop was traced from end to end, in steps that move no atom by more than about 1 Å, so a short one may have no points but its ends and its top. No frequencies were calculated. Each energy is a single point on 24 k-points, with a search for lower electronic states, extrapolated from a smearing of 0.15 eV. There the program solves a few k-points and interpolates to the rest, and the search's trials take a coarser mesh. The other methods are such single points on r²SCAN's deciding structures, on 24 k-points, scaled to their own volume of Mo: PBEsol (300 eV, lengths × 0.9932) and RPBE (300 eV, lengths × 1.008). Lengths, charges and moments are r²SCAN's. A route is a chain of hops that carries Sc on without end, at least partly along the named direction, and its migration barrier is its highest point over that defect's lowest form. A guest and its vacancy or extra atom travel together, within about half the cell's width, so routes on which they part are left out. Each activation energy counts from the lowest state in its own cell, so where the boundary binds the mover it can have a higher one than the crystal and still carry more. An activation energy adds the cost of forming that defect from the lowest state of Sc in the same cell, with the host's atoms taken from or given to the perfect crystal.", "known_errors": "In random cases without a gap, a second search, twice as hard and on another potential, changed the easiest direction's value by 0.03 eV on average (2% of the mean value), and by over 0.1 eV in 4 of 32, and the other direction's by 0.02 eV on average (1% of the mean value), and by over 0.1 eV in 3 of 32. In tests, mostly of metals' grain boundaries, a new search in a cell of about twice the area changed the easiest direction's value by 0.15 eV on average (8% of the mean value), and by over 0.1 eV in 7 of 12, and the other direction's by 0.13 eV on average (6% of the mean value), and by over 0.1 eV in 3 of 11. One ordered boundary or interface at 0 K isn't a real one, which is more disordered and has many routes.", "lab_check": "This sort missed its lab check, of activation energies in metals. Differences between guests in one metal were off by 0.41 eV, or 148% of their measured size. Differences between metals' self-diffusion were off by 0.50 eV, or 54% of their measured size. Most guests' measurements are of the triple product, which includes segregation, and were compared with the route's top over the guest in the perfect crystal. The median of three of our higher-energy boundaries stood for a polycrystal. Each was taken in its easiest direction, though a real polycrystal needs the harder ones too.", "clean_boundary": {"method": "r²SCAN", "crystal": "bcc", "sigma": 5, "disorientation_deg": 36.87, "energy_J_m2": 2.16, "excess_volume_A": 0.24, "work_of_separation_J_m2": 4.6, "roomiest_hole_radius_A": 2.07, "roomiest_hole_radius_in_the_bulk_A": 1.76, "repeat_in_coincidence_cells": 4, "found_by": "A search of 8,089 trials on interatomic potentials, ranked by the learned PET-MAD, varied the grains' slide, the boundary's number of atoms and its repeat, at the crystal's composition. r²SCAN relaxed the lowest candidates, and this is the lowest of those that ended soundly, or the simplest that ties with it. Another form lies within 3% of its energy."}, "doubts": ["Some of these results are doubtful; see the notes after them."], "in_the_perfect_crystal": [{"defect": "Sc on a site", "searched": {"PET-MAD": {"starts": 5, "forms": 1}, "r²SCAN": {"forms": 1}}, "forms": [{"form": "A", "Sc": {"neighbours_A": {"Mo": [2.78, 2.78, 2.78, 2.78, 2.78, 2.78, 2.78, 2.78, 3.15, 3.15, 3.15, 3.15, 3.15, 3.15]}, "next_atom_beyond_those_A": 4.46, "Voronoi_volume_A3": 16.3, "from_the_nearest_Mo_site_A": 0.0, "Bader_charge_e": 1.36}, "over_the_lowest_form_eV": {"r²SCAN": 0.0}}], "lowest_form_over_the_lowest_state_of_Sc_here_eV": {"r²SCAN": 0.0, "PBEsol": 0.0, "RPBE": 0.0}}, {"defect": "Sc in place of Mo, with one Mo vacancy", "searched": {"PET-MAD": {"starts": 25, "forms": 7, "paths": 16}, "r²SCAN": {"forms": 4, "paths": 2}}, "forms": [{"form": "A", "Sc": {"neighbours_A": {"Mo": [2.75, 2.75, 2.75, 2.84, 2.84, 2.84, 2.97, 3.05, 3.05, 3.05, 3.26, 3.26, 3.26]}, "next_atom_beyond_those_A": 4.23, "Voronoi_volume_A3": 18.6, "from_the_nearest_Mo_site_A": 0.23, "Bader_charge_e": 1.4}, "emptiest_Mo_site_before_it_was_emptied": {"neighbours_A": {"Mo": [2.73, 2.73, 2.73, 2.73, 2.73, 2.73, 2.73, 2.73, 3.15, 3.15, 3.15, 3.15, 3.15, 3.15]}, "next_atom_beyond_those_A": 4.46, "Voronoi_volume_A3": 15.6}, "nearest_atom_to_that_site_now_A": 2.49, "Sc_to_that_A": 2.49, "over_the_lowest_form_eV": {"r²SCAN": 0.0}}, {"form": "B", "Sc": {"neighbours_A": {"Mo": [2.78, 2.78, 2.78, 2.78, 2.78, 2.78, 2.79, 2.79, 3.14, 3.14, 3.14, 3.14, 3.16, 3.16]}, "next_atom_beyond_those_A": 4.45, "Voronoi_volume_A3": 16.3, "from_the_nearest_Mo_site_A": 0.01, "Bader_charge_e": 1.36}, "emptiest_Mo_site_before_it_was_emptied": {"neighbours_A": {"Mo": [2.73, 2.73, 2.73, 2.73, 2.73, 2.73, 2.73, 2.73, 3.15, 3.15, 3.15, 3.15, 3.15, 3.15]}, "next_atom_beyond_those_A": 4.46, "Voronoi_volume_A3": 15.6}, "nearest_atom_to_that_site_now_A": 2.68, "Sc_to_that_A": 4.44, "over_the_lowest_form_eV": {"r²SCAN": 0.17}}], "lowest_form_over_the_lowest_state_of_Sc_here_eV": {"r²SCAN": 2.94, "PBEsol": 2.89, "RPBE": 2.64}, "main_hops": [{"hop": 1, "between_forms": ["A", "A"], "atoms_that_move_A": [["Sc", 2.26]], "Sc_at_the_top": {"neighbours_A": {"Mo": [2.74, 2.74, 2.74, 2.74, 2.74, 2.74]}, "next_atom_beyond_those_A": 3.39, "Voronoi_volume_A3": 20.3, "Bader_charge_e": 1.4}, "top_over_its_two_ends_eV": {"r²SCAN": [0.7, 0.7]}, "top_over_the_lowest_form_eV": {"r²SCAN": 0.7}}, {"hop": 2, "between_forms": ["A", "B"], "atoms_that_move_A": [["Mo", 2.65]], "Mo_at_the_top": {"neighbours_A": {"Mo": [2.64, 2.67, 2.67, 2.71, 2.71, 2.73]}, "next_atom_beyond_those_A": 3.14, "Voronoi_volume_A3": 19.2, "Bader_charge_e": 0.04}, "top_over_its_two_ends_eV": {"r²SCAN": [1.43, 1.26]}, "top_over_the_lowest_form_eV": {"r²SCAN": 1.43}}], "lowest_route_in_any_direction": {"hops_in_a_repeat": 7, "repeat_A": 2.74, "highest_hop": 2, "migration_barrier_eV": {"r²SCAN": 1.43, "PBEsol": 1.32, "RPBE": 1.28}}}, {"defect": "Sc as an interstitial, or on a site beside an interstitial Mo atom", "not_calculated": "The learned potential put this defect's forms, and any routes that it found, over 1 eV above another's."}], "at_the_boundary": [{"defect": "Sc on a site", "searched": {"PET-MAD": {"starts": 43, "forms": 27}, "r²SCAN": {"forms": 4}}, "forms": [{"form": "A", "Sc": {"height_A": 1.24, "neighbours_A": {"Mo": [2.84, 2.87, 2.88, 2.88, 3.02, 3.03, 3.06, 3.11, 3.16, 3.17, 3.21, 3.23, 3.25, 3.39, 3.43]}, "next_atom_beyond_those_A": 4.17, "Voronoi_volume_A3": 19.2, "from_the_nearest_Mo_site_A": 0.17, "Bader_charge_e": 1.47}, "over_the_lowest_form_eV": {"r²SCAN": 0.0}}, {"form": "B", "Sc": {"height_A": 1.24, "neighbours_A": {"Mo": [2.82, 2.84, 2.85, 2.89, 2.92, 3.01, 3.09, 3.11, 3.2, 3.21, 3.21, 3.24, 3.28, 3.41, 3.41]}, "next_atom_beyond_those_A": 4.15, "Voronoi_volume_A3": 19.0, "from_the_nearest_Mo_site_A": 0.2, "Bader_charge_e": 1.46}, "over_the_lowest_form_eV": {"r²SCAN": 0.03}}], "lowest_form_over_the_lowest_state_of_Sc_here_eV": {"r²SCAN": 0.0, "PBEsol": 0.0, "RPBE": 0.0}}, {"defect": "Sc in place of Mo, with one Mo vacancy", "searched": {"PET-MAD": {"starts": 329, "forms": 340, "paths": 464}, "r²SCAN": {"forms": 49, "paths": 16, "further_tops_looked_at": 16}}, "forms": [{"form": "A", "Sc": {"height_A": 1.09, "neighbours_A": {"Mo": [2.85, 2.9, 2.91, 2.91, 3.05, 3.1, 3.13, 3.14, 3.15, 3.16, 3.17, 3.19, 3.25, 3.48, 3.52]}, "next_atom_beyond_those_A": 3.74, "Voronoi_volume_A3": 19.6, "from_the_nearest_Mo_site_A": 0.39, "Bader_charge_e": 1.49}, "emptiest_Mo_site_before_it_was_emptied": {"height_A": 0.29, "neighbours_A": {"Mo": [2.51, 2.57, 2.59, 2.64, 2.72, 2.76, 2.78, 2.94, 3.03]}, "next_atom_beyond_those_A": 3.26, "Voronoi_volume_A3": 15.8}, "nearest_atom_to_that_site_now_A": 1.52, "Sc_to_that_A": 4.05, "host_atoms_well_off_their_sites": 2, "over_the_lowest_form_eV": {"r²SCAN": 0.0}}, {"form": "B", "Sc": {"height_A": 1.08, "neighbours_A": {"Mo": [2.88, 2.88, 2.9, 2.91, 3.1, 3.11, 3.12, 3.12, 3.15, 3.15, 3.18, 3.18, 3.25, 3.48, 3.52, 3.73]}, "next_atom_beyond_those_A": 4.52, "Voronoi_volume_A3": 19.6, "from_the_nearest_Mo_site_A": 0.35, "Bader_charge_e": 1.49}, "emptiest_Mo_site_before_it_was_emptied": {"height_A": 0.29, "neighbours_A": {"Mo": [2.51, 2.57, 2.59, 2.64, 2.72, 2.76, 2.78, 2.94, 3.03]}, "next_atom_beyond_those_A": 3.26, "Voronoi_volume_A3": 15.8}, "nearest_atom_to_that_site_now_A": 1.47, "Sc_to_that_A": 6.62, "host_atoms_well_off_their_sites": 1, "over_the_lowest_form_eV": {"r²SCAN": 0.03}}, {"form": "C", "Sc": {"height_A": 0.01, "neighbours_A": {"Mo": [2.61, 2.74, 2.8, 2.87, 3.0, 3.05, 3.07, 3.09, 3.1, 3.18]}, "next_atom_beyond_those_A": 3.38, "Voronoi_volume_A3": 19.1, "from_the_nearest_Mo_site_A": 0.62, "Bader_charge_e": 1.39}, "emptiest_Mo_site_before_it_was_emptied": {"height_A": 0.29, "neighbours_A": {"Mo": [2.51, 2.57, 2.59, 2.64, 2.72, 2.76, 2.78, 2.94, 3.03]}, "next_atom_beyond_those_A": 3.26, "Voronoi_volume_A3": 15.8}, "nearest_atom_to_that_site_now_A": 1.34, "Sc_to_that_A": 4.45, "host_atoms_well_off_their_sites": 2, "over_the_lowest_form_eV": {"r²SCAN": 0.47}}, {"form": "D", "Sc": {"height_A": 1.2, "neighbours_A": {"Mo": [2.84, 2.91, 2.93, 2.97, 3.05, 3.06, 3.08, 3.1, 3.12, 3.28, 3.28, 3.3, 3.47, 3.58]}, "next_atom_beyond_those_A": 3.98, "Voronoi_volume_A3": 20.9, "from_the_nearest_Mo_site_A": 0.32, "Bader_charge_e": 1.48}, "emptiest_Mo_site_before_it_was_emptied": {"height_A": 1.01, "neighbours_A": {"Mo": [2.57, 2.58, 2.64, 2.65, 2.72, 2.75, 2.8, 3.01, 3.05, 3.17, 3.19]}, "next_atom_beyond_those_A": 3.34, "Voronoi_volume_A3": 16.0}, "nearest_atom_to_that_site_now_A": 2.18, "Sc_to_that_A": 2.55, "over_the_lowest_form_eV": {"r²SCAN": 1.08}}, {"form": "E", "Sc": {"height_A": 1.01, "neighbours_A": {"Mo": [2.58, 2.67, 2.71, 2.74, 2.8, 2.84, 2.86, 3.05, 3.08, 3.17, 3.19, 3.22]}, "next_atom_beyond_those_A": 3.84, "Voronoi_volume_A3": 16.9, "from_the_nearest_Mo_site_A": 0.09, "Bader_charge_e": 1.28}, "emptiest_Mo_site_before_it_was_emptied": {"height_A": 0.29, "neighbours_A": {"Mo": [2.51, 2.57, 2.59, 2.64, 2.72, 2.76, 2.78, 2.94, 3.03]}, "next_atom_beyond_those_A": 3.26, "Voronoi_volume_A3": 15.8}, "nearest_atom_to_that_site_now_A": 1.48, "Sc_to_that_A": 3.11, "host_atoms_well_off_their_sites": 2, "over_the_lowest_form_eV": {"r²SCAN": 1.24}}, {"form": "F", "Sc": {"height_A": 0.54, "neighbours_A": {"Mo": [2.65, 2.82, 2.85, 2.85, 2.96, 3.02, 3.04, 3.13, 3.23, 3.25, 3.38]}, "next_atom_beyond_those_A": 3.55, "Voronoi_volume_A3": 20.3, "from_the_nearest_Mo_site_A": 0.59, "Bader_charge_e": 1.41}, "emptiest_Mo_site_before_it_was_emptied": {"height_A": 1.05, "neighbours_A": {"Mo": [2.58, 2.65, 2.65, 2.66, 2.69, 2.72, 2.86, 2.94, 3.05, 3.11, 3.13, 3.18, 3.3]}, "next_atom_beyond_those_A": 4.13, "Voronoi_volume_A3": 15.7}, "nearest_atom_to_that_site_now_A": 1.99, "Sc_to_that_A": 1.99, "over_the_lowest_form_eV": {"r²SCAN": 1.69}}], "lowest_form_over_the_lowest_state_of_Sc_here_eV": {"r²SCAN": 0.37, "PBEsol": 0.31, "RPBE": 0.25}, "main_hops": [{"hop": 1, "between_forms": ["one that isn't listed", "one that isn't listed"], "atoms_that_move_A": [["Mo", 3.52], ["Sc", 2.28], ["Mo", 1.77], ["Mo", 1.71], ["Mo", 1.44]], "Sc_at_the_top": {"height_A": 0.23, "neighbours_A": {"Mo": [2.62, 2.68, 2.68, 2.74, 2.8, 2.83, 2.93, 2.94, 3.24, 3.41, 3.42]}, "next_atom_beyond_those_A": 3.91, "Voronoi_volume_A3": 18.2, "Bader_charge_e": 1.26}, "top_over_the_lowest_form_eV": {"r²SCAN": 2.76}}, {"hop": 2, "between_forms": ["C", "E"], "atoms_that_move_A": [["Mo", 2.82], ["Sc", 2.82], ["Mo", 1.21], ["Mo", 1.09], ["Mo", 0.91], ["Mo", 0.84]], "Sc_at_the_top": {"height_A": 0.23, "neighbours_A": {"Mo": [2.62, 2.68, 2.69, 2.77, 2.78, 2.81, 2.94, 2.95, 3.23]}, "next_atom_beyond_those_A": 3.41, "Voronoi_volume_A3": 18.3, "Bader_charge_e": 1.27}, "top_over_its_two_ends_eV": {"r²SCAN": [2.31, 1.54]}, "top_over_the_lowest_form_eV": {"r²SCAN": 2.78}}, {"hop": 3, "between_forms": ["D", "F"], "atoms_that_move_A": [["Mo", 3.29], ["Sc", 2.46], ["Mo", 0.88]], "Sc_at_the_top": {"height_A": 0.79, "neighbours_A": {"Mo": [2.67, 2.67, 2.8, 2.8, 2.87, 2.94, 3.13, 3.14, 3.23, 3.29]}, "next_atom_beyond_those_A": 3.34, "Voronoi_volume_A3": 19.2, "Bader_charge_e": 1.35}, "top_over_its_two_ends_eV": {"r²SCAN": [4.19, 3.57]}, "top_over_the_lowest_form_eV": {"r²SCAN": 5.26}}], "lowest_route_along_[001]": {"hops_in_a_repeat": 30, "repeat_A": {"[001]": 12.6, "[1-20]": 0.0}, "highest_hop": 2, "migration_barrier_eV": {"r²SCAN": 2.78, "PBEsol": 2.83, "RPBE": 2.72}}, "lowest_route_along_[1-20]": {"hops_in_a_repeat": 16, "repeat_A": {"[001]": 0.0, "[1-20]": 7.04}, "highest_hop": 3}}, {"defect": "Sc as an interstitial, or on a site beside an interstitial Mo atom", "searched": {"PET-MAD": {"starts": 344, "forms": 189, "paths": 1564}, "r²SCAN": {"forms": 37, "paths": 13, "further_tops_looked_at": 20}}, "forms": [{"form": "A", "Sc": {"height_A": 1.26, "neighbours_A": {"Mo": [2.71, 2.83, 2.85, 2.87, 2.92, 3.02, 3.14, 3.18, 3.26, 3.3, 3.32, 3.33, 3.33, 3.35, 3.37, 3.47]}, "next_atom_beyond_those_A": 4.21, "Voronoi_volume_A3": 19.1, "from_the_nearest_Mo_site_A": 0.22, "Bader_charge_e": 1.46}, "Mo_atom_farthest_off_a_site": {"height_A": 0.13, "neighbours_A": {"Mo": [2.3, 2.4, 2.55, 2.62, 2.76, 2.78]}, "next_atom_beyond_those_A": 3.01, "Voronoi_volume_A3": 15.6, "from_the_nearest_Mo_site_A": 1.69}, "Sc_to_that_A": 3.26, "host_atoms_well_off_their_sites": 1, "over_the_lowest_form_eV": {"r²SCAN": 0.0}}, {"form": "B", "Sc": {"height_A": 1.23, "neighbours_A": {"Mo": [2.72, 2.83, 2.89, 2.9, 2.94, 3.05, 3.17, 3.17, 3.25, 3.27, 3.28, 3.31, 3.33, 3.39, 3.43, 3.45]}, "next_atom_beyond_those_A": 4.19, "Voronoi_volume_A3": 19.4, "from_the_nearest_Mo_site_A": 0.18, "Bader_charge_e": 1.47}, "Mo_atom_farthest_off_a_site": {"height_A": 0.04, "neighbours_A": {"Mo": [2.3, 2.51, 2.51, 2.58, 2.76, 2.84]}, "next_atom_beyond_those_A": 3.11, "Voronoi_volume_A3": 15.9, "from_the_nearest_Mo_site_A": 1.59}, "Sc_to_that_A": 3.39, "host_atoms_well_off_their_sites": 1, "over_the_lowest_form_eV": {"r²SCAN": 0.04}}, {"form": "C", "Sc": {"height_A": 1.26, "neighbours_A": {"Mo": [2.72, 2.84, 2.86, 2.87, 2.92, 3.03, 3.14, 3.16, 3.22, 3.28, 3.29, 3.3, 3.36, 3.39, 3.48, 3.53]}, "next_atom_beyond_those_A": 4.2, "Voronoi_volume_A3": 19.3, "from_the_nearest_Mo_site_A": 0.26, "Bader_charge_e": 1.46}, "Mo_atom_farthest_off_a_site": {"height_A": 0.11, "neighbours_A": {"Mo": [2.29, 2.45, 2.5, 2.61, 2.77, 2.77]}, "next_atom_beyond_those_A": 3.04, "Voronoi_volume_A3": 15.7, "from_the_nearest_Mo_site_A": 1.62}, "Sc_to_that_A": 3.53, "host_atoms_well_off_their_sites": 1, "over_the_lowest_form_eV": {"r²SCAN": 0.06}}, {"form": "D", "Sc": {"height_A": 0.02, "neighbours_A": {"Mo": [2.25, 2.55, 2.58, 2.63, 2.87, 2.91]}, "next_atom_beyond_those_A": 3.09, "Voronoi_volume_A3": 16.3, "from_the_nearest_Mo_site_A": 1.48, "Bader_charge_e": 1.13}, "host_atoms_well_off_their_sites": 1, "over_the_lowest_form_eV": {"r²SCAN": 1.07}}, {"form": "E", "Sc": {"height_A": 0.13, "neighbours_A": {"Mo": [2.21, 2.61, 2.66, 2.67, 2.72, 2.97]}, "next_atom_beyond_those_A": 3.04, "Voronoi_volume_A3": 16.4, "from_the_nearest_Mo_site_A": 1.42, "Bader_charge_e": 1.11}, "host_atoms_well_off_their_sites": 1, "over_the_lowest_form_eV": {"r²SCAN": 1.17}}, {"form": "F", "Sc": {"height_A": 1.03, "neighbours_A": {"Mo": [2.77, 2.78, 2.79, 2.91, 3.08, 3.09, 3.16, 3.18, 3.19, 3.22, 3.23, 3.24, 3.27, 3.45]}, "next_atom_beyond_those_A": 3.51, "Voronoi_volume_A3": 19.5, "from_the_nearest_Mo_site_A": 0.43, "Bader_charge_e": 1.47}, "Mo_atom_farthest_off_a_site": {"height_A": 1.29, "neighbours_A": {"Mo": [2.41, 2.45, 2.45, 2.45, 2.56, 2.65, 2.74, 2.76]}, "next_atom_beyond_those_A": 3.04, "Voronoi_volume_A3": 13.6, "from_the_nearest_Mo_site_A": 1.75}, "Sc_to_that_A": 4.27, "host_atoms_well_off_their_sites": 2, "over_the_lowest_form_eV": {"r²SCAN": 1.26}}], "lowest_form_over_the_lowest_state_of_Sc_here_eV": {"r²SCAN": 1.95, "PBEsol": 1.93, "RPBE": 1.83}, "main_hops": [{"hop": 1, "between_forms": ["one that isn't listed", "one that isn't listed"], "atoms_that_move_A": [["Sc", 1.59]], "Sc_at_the_top": {"height_A": 0.07, "neighbours_A": {"Mo": [2.3, 2.4, 2.59, 2.84, 2.89, 2.93]}, "next_atom_beyond_those_A": 2.96, "Voronoi_volume_A3": 16.2, "Bader_charge_e": 1.1}, "top_over_the_lowest_form_eV": {"r²SCAN": 1.34}}, {"hop": 2, "between_forms": ["one that isn't listed", "D"], "atoms_that_move_A": [["Sc", 1.61], ["Mo", 1.09], ["Mo", 1.06], ["Mo", 0.91], ["Mo", 0.8]], "Sc_at_the_top": {"height_A": 0.0, "neighbours_A": {"Mo": [2.34, 2.35, 2.66, 2.66, 2.85, 2.86, 2.92, 2.92, 3.0, 3.0]}, "next_atom_beyond_those_A": 3.68, "Voronoi_volume_A3": 15.4, "Bader_charge_e": 1.07}, "top_over_the_lowest_form_eV": {"r²SCAN": 1.38}}, {"hop": 3, "between_forms": ["one that isn't listed", "one that isn't listed"], "atoms_that_move_A": [["Sc", 1.59]], "Sc_at_the_top": {"height_A": 0.07, "neighbours_A": {"Mo": [2.3, 2.39, 2.58]}, "next_atom_beyond_those_A": 2.86, "Voronoi_volume_A3": 16.2, "Bader_charge_e": 1.1}, "top_over_the_lowest_form_eV": {"r²SCAN": 1.38}}, {"hop": 4, "between_forms": ["E", "D"], "atoms_that_move_A": [["Sc", 1.52]], "Sc_at_the_top": {"height_A": 0.07, "neighbours_A": {"Mo": [2.31, 2.39, 2.58]}, "next_atom_beyond_those_A": 2.87, "Voronoi_volume_A3": 16.2, "Bader_charge_e": 1.1}, "top_over_its_two_ends_eV": {"r²SCAN": [0.22, 0.32]}, "top_over_the_lowest_form_eV": {"r²SCAN": 1.39}}, {"hop": 5, "between_forms": ["one that isn't listed", "D"], "atoms_that_move_A": [["Mo", 2.64], ["Sc", 2.61], ["Mo", 2.22], ["Mo", 1.07], ["Mo", 0.82]], "Sc_at_the_top": {"height_A": 0.77, "neighbours_A": {"Mo": [2.36, 2.53, 2.61, 2.74, 2.82, 2.98, 3.02]}, "next_atom_beyond_those_A": 3.09, "Voronoi_volume_A3": 16.5, "Bader_charge_e": 1.19}, "top_over_the_lowest_form_eV": {"r²SCAN": 2.61}}, {"hop": 6, "between_forms": ["F", "D"], "atoms_that_move_A": [["Mo", 2.59], ["Mo", 2.16], ["Sc", 1.06]], "Sc_at_the_top": {"height_A": 0.2, "neighbours_A": {"Mo": [2.4, 2.49, 2.71, 2.82, 2.82, 2.92, 3.04]}, "next_atom_beyond_those_A": 3.09, "Voronoi_volume_A3": 16.8, "Bader_charge_e": 1.21}, "top_over_its_two_ends_eV": {"r²SCAN": [1.4, 1.59]}, "top_over_the_lowest_form_eV": {"r²SCAN": 2.66}}], "lowest_route_along_[001]": {"hops_in_a_repeat": 9, "repeat_A": {"[001]": 12.6, "[1-20]": 0.0}, "highest_hop": 4, "migration_barrier_eV": {"r²SCAN": 1.39, "PBEsol": 1.32, "RPBE": 1.41}}, "lowest_route_along_[1-20]": {"hops_in_a_repeat": 13, "repeat_A": {"[001]": 0.0, "[1-20]": 7.04}, "highest_hop": 6, "migration_barrier_eV": {"r²SCAN": 2.66, "PBEsol": 2.49, "RPBE": 2.5}}}], "result": {"in the perfect crystal": {"carried_in_r²SCAN_by": "Sc in place of Mo, with one Mo vacancy", "activation_energy_eV": {"r²SCAN": 4.37, "PBEsol": 4.22, "RPBE": 3.92}}, "along [001]": {"carried_in_r²SCAN_by": "Sc in place of Mo, with one Mo vacancy", "activation_energy_eV": {"r²SCAN": 3.15, "PBEsol": 3.14, "RPBE": 2.96}}, "along [1-20]": {"carried_in_r²SCAN_by": "Sc as an interstitial, or on a site beside an interstitial Mo atom"}, "segregation_energy_eV_negative_if_bound": {"r²SCAN": -0.6, "PBEsol": -0.47, "RPBE": -0.55}, "easiest_top_over_the_lowest_state_in_the_perfect_crystal_eV": {"r²SCAN": 2.55, "PBEsol": 2.67, "RPBE": 2.41}, "with_the_segregation_energy_counted": {"about": "That difference plus the segregation energy is the change in the activation energy of the flux of Sc, while it's dilute and in equilibrium with the perfect crystal. A strongly bound one soon fills its sites, and then gains less."}, "log10_rates": {"about": "The common logarithm of (kT/h) exp(−E/kT), per second, with that activation energy as E. The prefactor is assumed, and entropies and correlation are left out, so it may be off by a few powers of ten.", "at_100_C": {"perfect crystal": {"r²SCAN": -46.1, "PBEsol": -44.1, "RPBE": -40.1, "spread": 6.0}}, "at_400_C": {"perfect crystal": {"r²SCAN": -19.6, "PBEsol": -18.4, "RPBE": -16.2, "spread": 3.4}}}}, "structures": {"of": "Sc in place of Mo, with one Mo vacancy, at the boundary, relaxed in r²SCAN", "cell_A": [[12.6031, 0.0, 0.0], [0.0, 7.0453, 0.0], [0.0, 0.0, 26.1918]], "boundary_at_z_A": 13.1, "symbols": "Mo Mo Mo Mo Mo Mo Mo Mo Mo Mo Mo Mo Mo Mo Mo Mo Mo Mo Mo Mo Mo Mo Mo Mo Mo Mo Mo Mo Mo Mo Mo Mo Mo Mo Mo Mo Mo Mo Mo Mo Mo Mo Mo Mo Mo Mo Mo Mo Mo Mo Mo Mo Mo Mo Mo Mo Mo Mo Mo Mo Mo Mo Mo Mo Mo Mo Mo Mo Mo Mo Mo Mo Mo Mo Mo Mo Mo Mo Mo Mo Mo Mo Mo Mo Mo Mo Mo Mo Mo Mo Mo Mo Mo Mo Mo Mo Mo Mo Mo Mo Mo Mo Mo Mo Mo Mo Mo Mo Mo Mo Mo Mo Mo Mo Mo Mo Mo Mo Mo Mo Mo Mo Mo Mo Mo Mo Mo Mo Mo Mo Mo Mo Mo Mo Mo Mo Mo Mo Mo Mo Mo Mo Mo Mo Sc", "lowest_form_A": [[9.45, 1.68, 0.0], [4.4, 1.76, 0.13], [6.96, 1.77, 0.29], [11.81, 4.15, 1.01], [2.4, 4.18, 1.03], [8.64, 4.18, 1.04], [5.54, 4.22, 1.05], [0.78, 6.44, 1.41], [10.29, 6.4, 1.43], [3.93, 6.38, 1.48], [7.13, 6.35, 1.51], [11.78, 6.35, 24.68], [2.38, 6.38, 24.72], [8.61, 6.4, 24.76], [5.52, 6.44, 24.79], [0.76, 4.22, 25.15], [10.26, 4.18, 25.15], [3.9, 4.18, 25.16], [7.09, 4.15, 25.18], [11.94, 1.77, 25.9], [1.9, 1.76, 26.06], [11.83, 1.4, 2.28], [2.43, 1.38, 2.38], [8.68, 1.37, 2.46], [5.54, 1.36, 2.49], [0.82, 3.5, 3.04], [10.26, 3.5, 3.05], [3.99, 3.51, 3.08], [7.11, 3.5, 3.09], [11.85, 5.63, 3.69], [2.4, 5.62, 3.72], [8.7, 5.62, 3.74], [5.55, 5.62, 3.76], [0.82, 0.65, 4.43], [10.29, 0.64, 4.44], [3.97, 0.65, 4.46], [7.12, 0.65, 4.48], [11.86, 2.78, 5.14], [2.4, 2.78, 5.16], [8.71, 2.78, 5.19], [5.55, 2.78, 5.21], [0.83, 4.87, 5.84], [10.28, 4.88, 5.85], [3.98, 4.88, 5.88], [7.13, 4.88, 5.88], [11.86, 6.98, 6.55], [2.4, -0.07, 6.57], [8.71, 6.98, 6.59], [5.55, -0.07, 6.6], [0.83, 2.02, 7.27], [10.29, 2.03, 7.27], [3.98, 2.03, 7.28], [7.13, 2.03, 7.3], [11.87, 4.13, 7.95], [2.41, 4.13, 7.95], [8.72, 4.14, 7.98], [5.56, 4.14, 7.98], [0.84, 6.26, 8.68], [10.3, 6.27, 8.7], [3.99, 6.27, 8.75], [7.16, 6.27, 8.72], [11.86, 1.28, 9.42], [2.39, 1.28, 9.41], [8.73, 1.29, 9.44], [5.58, 1.29, 9.44], [0.84, 3.41, 10.02], [10.3, 3.42, 10.03], [3.99, 3.39, 10.05], [7.16, 3.43, 10.05], [11.92, 5.56, 10.79], [2.38, 5.49, 10.74], [8.81, 5.57, 10.81], [5.7, 5.52, 10.79], [0.8, 0.58, 11.69], [10.26, 0.59, 11.74], [7.12, 0.58, 11.71], [11.82, 2.84, 12.06], [2.35, 2.88, 12.08], [8.69, 2.84, 12.07], [5.54, 2.89, 12.09], [2.12, 5.24, 13.24], [11.58, 5.29, 13.25], [8.49, 5.29, 13.27], [5.51, 5.22, 13.29], [0.72, 2.95, 14.1], [10.18, 2.93, 14.1], [3.88, 2.94, 14.1], [7.05, 2.92, 14.12], [11.76, 0.77, 14.56], [2.28, 0.81, 14.64], [8.64, 0.75, 14.57], [5.52, 0.8, 14.66], [0.7, 5.76, 15.38], [10.16, 5.74, 15.42], [3.86, 5.79, 15.33], [7.02, 5.74, 15.44], [11.75, 3.62, 16.12], [2.3, 3.65, 16.12], [8.6, 3.61, 16.14], [5.45, 3.64, 16.14], [0.74, 1.49, 16.77], [10.19, 1.47, 16.79], [3.89, 1.49, 16.8], [7.03, 1.47, 16.8], [11.77, 6.43, 17.48], [2.32, 6.43, 17.49], [8.62, 6.42, 17.5], [5.46, 6.43, 17.51], [0.74, 4.31, 18.2], [10.19, 4.3, 18.22], [3.89, 4.32, 18.21], [7.04, 4.3, 18.24], [11.77, 2.18, 18.9], [2.32, 2.19, 18.9], [8.61, 2.18, 18.92], [5.47, 2.18, 18.93], [0.75, 0.07, 19.6], [10.19, 7.11, 19.61], [3.9, 0.07, 19.63], [7.04, 7.11, 19.65], [11.77, 5.0, 20.32], [2.33, 5.0, 20.33], [8.62, 5.0, 20.34], [5.47, 5.0, 20.35], [0.75, 2.89, 20.99], [10.2, 2.89, 21.0], [3.9, 2.89, 21.03], [7.05, 2.88, 21.05], [11.78, 0.74, 21.72], [2.34, 0.74, 21.73], [8.62, 0.74, 21.76], [5.48, 0.74, 21.77], [0.76, 5.69, 22.44], [10.2, 5.69, 22.46], [3.91, 5.7, 22.48], [7.05, 5.71, 22.51], [11.8, 3.56, 23.09], [2.32, 3.57, 23.11], [8.65, 3.56, 23.13], [5.48, 3.56, 23.14], [0.76, 1.42, 23.7], [10.23, 1.42, 23.73], [3.86, 1.43, 23.81], [7.07, 1.44, 23.91], [3.94, 0.46, 12.0]], "top_of_the_easiest_route_A": [[9.45, 1.68, 0.0], [4.4, 1.76, 0.13], [6.96, 1.77, 0.29], [11.81, 4.15, 1.01], [2.4, 4.18, 1.03], [8.64, 4.18, 1.04], [5.54, 4.22, 1.05], [0.78, 6.44, 1.41], [10.29, 6.4, 1.43], [3.93, 6.38, 1.48], [7.13, 6.35, 1.51], [11.78, 6.35, 24.68], [2.38, 6.38, 24.72], [8.61, 6.4, 24.76], [5.52, 6.44, 24.79], [0.76, 4.22, 25.15], [10.26, 4.18, 25.15], [3.9, 4.18, 25.16], [7.09, 4.15, 25.18], [11.94, 1.77, 25.9], [1.9, 1.76, 26.06], [11.82, 1.42, 2.28], [2.43, 1.41, 2.37], [8.67, 1.39, 2.45], [5.53, 1.39, 2.49], [0.81, 3.53, 3.04], [10.24, 3.53, 3.05], [3.98, 3.54, 3.08], [7.1, 3.53, 3.09], [11.84, 5.66, 3.67], [2.38, 5.66, 3.71], [8.69, 5.65, 3.73], [5.53, 5.65, 3.74], [0.8, 0.69, 4.41], [10.27, 0.69, 4.43], [3.95, 0.69, 4.46], [7.11, 0.7, 4.47], [11.84, 2.83, 5.12], [2.38, 2.83, 5.14], [8.68, 2.83, 5.17], [5.53, 2.84, 5.21], [0.81, 4.93, 5.82], [10.26, 4.93, 5.84], [3.96, 4.94, 5.87], [7.11, 4.94, 5.87], [11.83, 7.04, 6.52], [2.38, 0.0, 6.56], [8.69, 7.04, 6.57], [5.54, -0.0, 6.58], [0.81, 2.1, 7.24], [10.26, 2.1, 7.26], [3.96, 2.11, 7.29], [7.11, 2.11, 7.29], [11.85, 4.2, 7.93], [2.38, 4.19, 7.94], [8.69, 4.21, 7.96], [5.52, 4.22, 8.0], [0.8, 6.34, 8.62], [10.27, 6.34, 8.67], [3.96, 6.36, 8.68], [7.11, 6.35, 8.69], [11.84, 1.38, 9.36], [2.38, 1.41, 9.44], [8.69, 1.38, 9.4], [5.53, 1.4, 9.42], [0.83, 3.48, 10.07], [10.28, 3.51, 10.03], [3.9, 3.5, 10.13], [7.11, 3.53, 10.07], [11.87, 5.66, 10.64], [2.37, 5.65, 10.6], [8.72, 5.63, 10.73], [5.48, 5.65, 10.77], [1.0, 0.7, 11.6], [10.24, 0.66, 11.61], [3.98, 0.7, 11.8], [7.08, 0.61, 11.66], [8.7, 2.86, 12.06], [5.54, 2.89, 12.07], [5.78, 5.31, 13.32], [11.82, 2.76, 12.04], [3.4, 5.42, 12.94], [10.72, 5.29, 12.94], [8.31, 5.27, 13.27], [0.79, 2.55, 14.01], [10.2, 2.88, 14.12], [3.9, 2.9, 14.02], [7.07, 2.85, 14.14], [11.82, 0.61, 14.54], [2.32, 0.61, 14.53], [8.66, 0.68, 14.58], [5.45, 0.73, 14.56], [0.76, 5.65, 15.48], [10.19, 5.65, 15.47], [3.93, 5.66, 15.49], [7.06, 5.68, 15.58], [11.81, 3.52, 16.08], [2.34, 3.52, 16.06], [8.62, 3.54, 16.16], [5.49, 3.54, 16.14], [0.76, 1.41, 16.78], [10.22, 1.4, 16.79], [3.9, 1.42, 16.77], [7.06, 1.41, 16.82], [11.8, 6.35, 17.5], [2.34, 6.36, 17.5], [8.64, 6.36, 17.55], [5.48, 6.37, 17.55], [0.77, 4.21, 18.2], [10.22, 4.22, 18.23], [3.91, 4.22, 18.23], [7.06, 4.22, 18.28], [11.79, 2.12, 18.9], [2.34, 2.12, 18.9], [8.64, 2.12, 18.94], [5.49, 2.12, 18.93], [0.77, 0.0, 19.61], [10.21, 7.05, 19.63], [3.92, 0.01, 19.64], [7.06, 7.06, 19.67], [11.79, 4.95, 20.32], [2.34, 4.95, 20.33], [8.64, 4.94, 20.36], [5.49, 4.94, 20.36], [0.77, 2.84, 20.99], [10.21, 2.84, 21.02], [3.91, 2.84, 21.04], [7.06, 2.84, 21.08], [11.79, 0.7, 21.72], [2.35, 0.7, 21.74], [8.63, 0.7, 21.76], [5.49, 0.7, 21.78], [0.77, 5.66, 22.44], [10.22, 5.66, 22.47], [3.92, 5.67, 22.49], [7.06, 5.67, 22.52], [11.81, 3.53, 23.1], [2.33, 3.54, 23.12], [8.66, 3.53, 23.14], [5.48, 3.53, 23.15], [0.77, 1.39, 23.71], [10.24, 1.4, 23.74], [3.87, 1.41, 23.82], [7.08, 1.42, 23.92], [13.41, 5.09, 12.86]]}, "notes_on_the_results": {"doubts": ["For Sc in place of Mo, with one Mo vacancy, at the boundary: its highest hop along [001] moves 6 atoms at once, by 9.7 Å in all, in a cell only 7.0 Å wide, so its barrier may depend on that width.", "For Sc in place of Mo, with one Mo vacancy, at the boundary: its highest hop along [1-20] moves 3 atoms at once, by 6.6 Å in all, in a cell only 7.0 Å wide, so its barrier may depend on that width.", "For Sc as an interstitial, or on a site beside an interstitial Mo atom, at the boundary: its highest hop along [1-20] moves 3 atoms at once, by 5.8 Å in all, in a cell only 7.0 Å wide, so its barrier may depend on that width."]}, "run_times": ["search for forms and paths on the learned potential PET-MAD, 29 runs (127 to 147 atoms): 2 to 2,816 s each on 8 vCPUs (AMD EPYC, AMD EPYC 9755, Intel Xeon).", "search for forms and paths on the learned potential PET-MAD, 2 runs (145 to 147 atoms): 6,093 to 8,609 s each on 16 vCPUs (AMD EPYC).", "force constants on the learned potential PET-MAD, from which DFT's optimiser starts, 33 runs (145 to 147 atoms): 37 to 350 s each on 8 vCPUs (AMD EPYC, AMD EPYC 9755, Intel Xeon).", "r²SCAN relaxations of forms, paths and saddles in the DFT code, 38 runs (145 to 147 atoms): 16 to 349 s each on one H100.", "r²SCAN single point, with a search for lower electronic states, in the DFT code, 28 runs (127 to 147 atoms): 34 to 61 s each on one H100.", "PBEsol stresses of the perfect crystal, for its lattice, in the DFT code (1 atoms): 5 s on 16 vCPUs (AMD EPYC).", "PBEsol single point, with a search for lower electronic states, in the DFT code, 16 runs (127 to 147 atoms): 23 to 32 s each on one H100.", "RPBE stresses of the perfect crystal, for its lattice, in the DFT code (1 atoms): 4 s on 16 vCPUs (AMD EPYC).", "RPBE single point, with a search for lower electronic states, in the DFT code, 16 runs (127 to 147 atoms): 16 to 35 s each on one H100.", "r²SCAN single point, with a search for lower electronic states, in the DFT code (146 atoms): 46 s on one H200.", "PBEsol single point, with a search for lower electronic states, in the DFT code (146 atoms): 21 s on one H200.", "RPBE single point, with a search for lower electronic states, in the DFT code (146 atoms): 22 s on one H200.", "r²SCAN relaxations of forms, paths and saddles in the DFT code, 6 runs (127 to 128 atoms): 376 to 1,126 s each on 8 vCPUs (AMD EPYC 9755).", "r²SCAN single point, with a search for lower electronic states, in the DFT code (128 atoms): 265 s on 16 vCPUs (AMD EPYC).", "PBEsol single point, with a search for lower electronic states, in the DFT code (128 atoms): 143 s on 16 vCPUs (AMD EPYC).", "RPBE single point, with a search for lower electronic states, in the DFT code (128 atoms): 108 s on 16 vCPUs (AMD EPYC)."]}